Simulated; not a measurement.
{"conductor": "NiSi (MnP type)", "space_group": "Pnma", "grain_boundary": "asymmetric 104° boundary (2 -3 5)/(-1 0 -1)", "guest": "O", "series": ["One O atom in each repeat of the asymmetric 104° boundary (2 -3 5)/(-1 0 -1) of NiSi (MnP type)"], "method_of_the_energies": "Plane-wave PAW DFT in our DFT code, at 0 K, without vibrations or spin–orbit coupling. The periodic cell has 322 atoms, and two boundaries about 15 Å apart, which an inversion makes alike. r²SCAN relaxed its atoms (to 0.015 eV/Å, on a coarser mesh, and without the program's test for saddles) and its third vector. The energies are single points on a mesh of 16 k-points in the whole zone, in a single layer along the normal, with a Gaussian smearing of 0.15 eV extrapolated to none, and with the search for lower electronic states on. Those in PBEsol and RPBE are on r²SCAN's structures, scaled evenly to each method's own bulk volume. The plane waves fade out smoothly around 540 eV in r²SCAN, 510 eV in PBEsol and 510 eV in RPBE. The segregation energy is the cost of moving the guest to the boundary from the perfect crystal, so a negative one favours the boundary. In the perfect crystal the guest is taken as an added atom, and has the lowest of 4 forms that r²SCAN relaxed, in holes that a learned potential proposed, or from starts based on forms that our separate searches had found in other cells. That cell is fixed, and has 144 sites and 74 k-points. Any of the host's formula units that are gained or lost count at the bulk's energy. The clean boundary has the same cutoffs and k-points.", "method_of_the_resistance": "Landauer transmission at zero bias between two semi-infinite perfect crystals, from plane-wave PAW DFT in our DFT code, in r²SCAN, PBEsol and LAK (the meta-GGA of Lebeda, Aschebrock and Kümmel), all on one structure. The junction's potential comes from a slab of 482 atoms, with about 15 Å or more of each crystal, k-points that span 38 Å or more, a Gaussian smearing of 0.1 eV and no search for lower electronic states. Each crystal's potential comes from a bulk run of its own. The plane waves fade out smoothly around 540 eV in r²SCAN, 510 eV in PBEsol and 570 eV in LAK. The conductance per area, G, is averaged over the electrons' energies at 300 K, with the atoms at rest, and is summed over 38 inequivalent k-points in r²SCAN, on a fixed mesh of 12×6. With G₁ and G₂ the perfect crystals' ballistic conductances, the specific resistance is 1/G − (1/G₁ + 1/G₂)/2, a formula that takes the arriving electrons' directions to be randomised. 1 fΩ m² is 10⁻¹⁵ Ω m². The junction is one boundary of the periodic cell, cut midway to the next on each side, and not relaxed again. The program's second, refined self-consistent run was left out.", "structure_found_by": "The clean boundary is the lowest that r²SCAN relaxed after a search on learned potentials. The learned potential PET-MAD relaxed one O atom in each of 259 of the boundary's holes, which gave 156 unlike sites that lie within 4 Å of its plane and beside a disturbed atom. This series takes that potential's three lowest, and others spread evenly over its ranks. This one was number 80 from the lowest, and r²SCAN relaxed it, with no annealing. The guests repeat with the cell.", "tests": "For three lone O and C atoms at such boundaries in Ru and Cu, finer meshes at the boundary changed the segregation energy by at most 0.025 eV (2.5%). A finer sum over k-points, with 15 Å of each crystal in place of 11, changed the added resistance by at most 3% of itself. Thicker grains weren't tested with a guest. Without one, grains about 1.7 times as thick changed the resistance by 7% in MoSi2, by 4% in Cu and by under 2% in seven other conductors. On 15 ordered grain boundaries in 11 conductors, 25 Å of each crystal in the slab changed the resistance by at most 0.5%. As a second code, SIESTA with TBtrans repeated 21 of our smaller general boundaries and faults in PBEsol, on the same structures and by the same formula. Of those, 9 had guests, and all were drawn at random. Our DFT code's whole resistance differed from SIESTA's by a median 0.9%, and by at most 19%.", "lab_check": "We found no usable measurement of what a known amount of an impurity adds to a boundary's resistance. On elemental metals' clean boundaries this method missed its lab check, as in earlier studies, since real polycrystals resisted up to several times as much. These energies haven't been compared with measurements.", "geometry": {"chosen": "At random, from the boundaries with unlike planes on the two sides that fit a small periodic cell, are turned by over 15° and lie over 10° from a symmetric one. It stands for a general boundary, but isn't a draw from a real film's.", "lower grain": {"plane": "(2 -3 5)", "along_x": "[1 -1 -1]"}, "upper grain": {"plane": "(-1 0 -1)", "along_x": "[1 -1 -1]"}, "disorientation_deg": 104, "that_smallest_equivalent_rotation's_axis_from_the_boundary's_normal_deg": 90, "largest_strain_of_either_grain_in_the_plane_percent": 0.02, "r²SCAN_lattice_constants_A": [5.111, 3.345, 5.569]}, "doubts": ["Some of these results are doubtful; see the notes after them."], "guests_per_nm2": 0.79, "segregation_energy_eV": {"r²SCAN": -0.34, "PBEsol": -0.21, "RPBE": -0.31}, "resistance": {"r²SCAN": {"specific_resistance_fOhm_m2": 2.13, "conductance_per_fOhm_m2": 0.2637, "perfect_crystal's_ballistic_conductance_per_fOhm_m2": {"lower grain": 0.578, "upper grain": 0.624}, "percent_of_channels_reflected": {"lower grain": 54.3, "upper grain": 57.7}, "percent_that_must_reflect_for_want_of_a_channel_at_the_same_wavevector_of_this_cell": {"lower grain": 2.0, "upper grain": 9.0}, "change_in_the_resistance_on_every_other_k_point_percent": -1.9}, "PBEsol": {"specific_resistance_fOhm_m2": 2.03, "conductance_per_fOhm_m2": 0.2717, "perfect_crystal's_ballistic_conductance_per_fOhm_m2": {"lower grain": 0.584, "upper grain": 0.632}, "percent_of_channels_reflected": {"lower grain": 53.5, "upper grain": 57.0}, "percent_that_must_reflect_for_want_of_a_channel_at_the_same_wavevector_of_this_cell": {"lower grain": 2.0, "upper grain": 10.0}, "change_in_the_resistance_on_every_other_k_point_percent": -0.9}, "LAK": {"specific_resistance_fOhm_m2": 2.2, "conductance_per_fOhm_m2": 0.2575, "perfect_crystal's_ballistic_conductance_per_fOhm_m2": {"lower grain": 0.574, "upper grain": 0.617}, "percent_of_channels_reflected": {"lower grain": 55.2, "upper grain": 58.3}, "percent_that_must_reflect_for_want_of_a_channel_at_the_same_wavevector_of_this_cell": {"lower grain": 2.0, "upper grain": 9.0}, "change_in_the_resistance_on_every_other_k_point_percent": -1.5}}, "its_range_across_methods_as_percent_of_their_mean": 8.0, "resistivity_that_one_such_boundary_across_a_line_every_10_nm_would_add_uOhm_cm": {"r²SCAN": 21.3, "PBEsol": 20.3, "LAK": 22.0}, "the_clean_boundary": {"r²SCAN_energy_J_m2": 0.93, "specific_resistance_fOhm_m2": {"r²SCAN": 1.94, "PBEsol": 1.85, "LAK": 2.01}}, "added_resistance": {"fOhm_m2": {"r²SCAN": 0.19, "PBEsol": 0.18, "LAK": 0.19}, "as_percent_of_the_clean": {"r²SCAN": 9.7, "PBEsol": 10.0, "LAK": 9.6}, "agreement": "Every method has the resistance rise.", "fOhm_m2_on_every_other_k_point": {"r²SCAN": 0.18, "PBEsol": 0.17, "LAK": 0.18}}, "the_boundary": {"about": "In r²SCAN, against the perfect crystal with as many atoms. An atom is disturbed if its dozen or so nearest neighbours lie, as a root mean square, over 0.23 Å from their places on either side, where one of the wrong element counts as missing. Those counts, the distances and the holes are of the host's atoms alone. A guest's neighbours reach to 1.25 times its shortest bond to another element, allowing for the atoms' sizes.", "guests": [{"height_over_the_boundary's_plane_A": -3.7, "neighbours_A": [["Si", 1.66], ["Si", 1.72], ["Ni", 1.87]], "Voronoi_volume_A3": 10.3, "Bader_charge_e": -1.64}], "the_guest_in_the_bulk": {"sort": "an added atom, 1.2 Å from a site of Ni, which leaves 1 Ni over 1 Å from any site", "neighbours_A": [["Si", 1.73], ["Si", 1.81], ["Si", 1.81]], "Voronoi_volume_A3": 10.6, "Bader_charge_e": -1.76}, "farthest_that_a_host_atom_moved_A": 0.57, "with_the_guests": {"repeat's_area_A2": 126.4, "excess_volume_A3_per_A2": 0.29, "disturbed_atoms_per_nm2": 57.0, "thickness_of_their_layer_A": 9.6, "change_in_pairs_within_2.52_A_per_nm2": {"Si–Si": 2.4, "Si–Ni": -19.0, "Ni–Ni": 8.7}, "shortest_distances_A": {"Si–Si": {"here": 2.37, "in_the_bulk": 2.65}, "Si–Ni": {"here": 2.18, "in_the_bulk": 2.26}, "Ni–Ni": {"here": 2.41, "in_the_bulk": 2.64}}, "roomiest_hole's_distance_to_its_atoms_A": {"here": 2.15, "in_the_bulk": 1.93}}, "clean": {"repeat's_area_A2": 126.4, "excess_volume_A3_per_A2": 0.2, "disturbed_atoms_per_nm2": 48.3, "thickness_of_their_layer_A": 6.7, "change_in_pairs_within_2.52_A_per_nm2": {"Si–Si": 1.6, "Si–Ni": -14.2, "Ni–Ni": 7.9}, "shortest_distances_A": {"Si–Si": {"here": 2.36, "in_the_bulk": 2.65}, "Si–Ni": {"here": 2.2, "in_the_bulk": 2.26}, "Ni–Ni": {"here": 2.42, "in_the_bulk": 2.64}}, "roomiest_hole's_distance_to_its_atoms_A": {"here": 2.14, "in_the_bulk": 1.93}}}, "structure": {"repeat_in_the_plane_A": [[8.2657, 0.0, 0.0], [-1.4951, 15.2944, 0.0]], "lower_crystal": {"fills_the_heights_below_A": -0.118, "vectors_A": [[8.2657, 0.0, 0.0], [-1.4951, 15.2944, 0.0], [-1.8056, -5.7854, 0.753]], "atoms_A": [["Ni", 1.234, 1.689, 2.041], ["Ni", 3.964, 3.693, -0.242], ["Ni", 5.085, 5.758, 0.972], ["Ni", 2.355, 3.754, 3.254], ["Si", 4.046, 1.32, 0.018], ["Si", 1.943, 3.712, 0.986], ["Si", 2.272, 6.127, 2.994], ["Si", 4.376, 3.735, 2.026]]}, "atoms_between_A": [["Si", 3.993, 1.33, -0.038], ["Si", 2.777, 13.964, 0.038], ["Si", 3.8, 9.486, 0.23], ["Ni", 6.968, 11.584, 0.278], ["Ni", 2.842, 11.591, 0.342], ["Si", 1.224, -0.005, 0.507], ["Ni", 0.713, 13.204, 0.634], ["Ni", 4.897, 13.28, 0.635], ["Si", 0.894, 8.211, 0.809], ["Si", 1.877, 3.702, 0.867], ["Ni", 5.052, 5.792, 0.892], ["Si", 0.794, 10.83, 0.9], ["Ni", 0.941, 5.822, 0.952], ["Ni", 7.118, 7.408, 1.28], ["Ni", 3.003, 7.476, 1.294], ["Si", 6.23, 9.53, 1.328], ["Si", 7.302, 2.389, 1.409], ["Si", 7.139, 5.02, 1.43], ["Ni", 1.78, 15.264, 1.707], ["Ni", 7.457, 0.051, 1.748], ["Si", -1.284, 13.298, 1.865], ["Si", 4.286, 3.738, 1.919], ["Ni", 5.247, 1.635, 1.939], ["Ni", 1.173, 1.702, 1.96], ["Si", 4.08, 11.954, 2.292], ["Si", 3.903, 14.578, 2.373], ["Ni", 4.131, 9.569, 2.428], ["Si", 5.08, 7.482, 2.463], ["Ni", 0.016, 9.491, 2.606], ["Ni", 6.307, 11.309, 2.631], ["Si", 1.123, 13.283, 2.949], ["Ni", 2.078, 11.159, 2.953], ["Si", 2.144, 6.169, 2.969], ["Ni", 6.317, 3.687, 3.119], ["Ni", 2.24, 3.779, 3.123], ["Si", 3.193, 1.66, 3.154], ["Si", 2.162, 8.812, 3.177], ["Ni", 4.284, 5.433, 3.41], ["Ni", 0.079, 5.384, 3.433], ["Si", 7.49, 7.539, 3.617], ["Si", 0.19, 2.996, 3.682], ["Si", 0.461, 0.341, 3.732], ["Si", 0.049, 11.158, 4.125], ["Ni", 3.183, 13.22, 4.143], ["Ni", -0.881, 13.303, 4.203], ["Si", 5.637, 1.646, 4.214], ["O", 5.508, 11.067, 4.301], ["Ni", 5.146, 14.854, 4.353], ["Ni", 1.047, 14.954, 4.499], ["Si", 6.292, 5.356, 4.61], ["Ni", 5.457, 7.525, 4.732], ["Ni", 1.305, 7.445, 4.771], ["Si", 5.222, 12.606, 5.012], ["Si", 3.441, 4.067, 5.116], ["Si", 3.393, 6.687, 5.159], ["Si", 5.407, 9.705, 5.247], ["Si", 2.434, 11.215, 5.324], ["Ni", 7.707, 1.642, 5.357], ["Ni", 3.577, 1.731, 5.359], ["Ni", -0.689, 9.049, 5.39], ["Ni", 3.31, 9.014, 5.393], ["Si", 3.104, 14.917, 5.716], ["Ni", 1.365, 3.323, 5.727], ["Si", 0.318, 5.375, 5.733], ["Ni", 5.534, 3.305, 5.74], ["Si", 1.551, 1.074, 6.176], ["Si", 0.42, 13.596, 6.264], ["Ni", 0.296, 11.283, 6.424], ["Si", 1.35, 9.194, 6.566], ["Si", 5.678, 15.118, 6.641], ["Ni", 4.373, 11.132, 6.72], ["Ni", 2.406, 5.392, 6.752], ["Ni", 6.564, 12.902, 6.766], ["Ni", 6.51, 5.4, 6.845], ["Si", 7.54, 3.234, 6.937], ["Ni", 2.499, 12.881, 6.977], ["Si", 6.714, 7.712, 7.016], ["Ni", 4.569, 7.066, 7.087], ["Ni", 0.635, 7.12, 7.139], ["Si", 6.545, 10.44, 7.281], ["Si", 4.53, 1.882, 7.377], ["Si", 4.436, 4.496, 7.441], ["Ni", 3.739, 15.069, 7.907], ["Si", 4.084, 9.246, 8.015], ["Si", 1.771, 3.617, 8.126], ["Si", 4.63, 12.861, 8.135], ["Si", 1.297, 0.081, 8.316], ["Si", 2.798, 6.873, 8.393], ["Si", 1.194, 11.078, 8.517], ["Ni", 6.062, 14.424, 8.791], ["Si", 1.816, 14.241, 8.853], ["Ni", -0.864, 11.754, 8.938], ["Ni", 2.008, 8.964, 8.947], ["Si", 7.114, 4.936, 8.983], ["Ni", 3.313, 11.302, 8.991], ["Ni", 6.154, 8.794, 9.0], ["Si", 6.416, 1.375, 9.08], ["Ni", 3.713, 3.003, 9.096], ["Ni", -0.233, 2.927, 9.101], ["Si", -0.013, 7.892, 9.107], ["Ni", 0.973, 5.677, 9.159], ["Ni", 5.051, 5.753, 9.202], ["Ni", 4.475, 0.654, 10.235], ["Ni", 1.329, 12.57, 10.336], ["Ni", 0.276, 0.683, 10.353], ["Ni", 5.409, 12.619, 10.384], ["Si", -0.708, 13.589, 10.42], ["Ni", 0.111, 9.769, 10.423], ["Si", 2.393, 1.547, 10.425], ["Ni", 5.845, 3.606, 10.473], ["Ni", 4.191, 9.561, 10.49], ["Ni", 1.675, 3.713, 10.539], ["Ni", 7.116, 6.646, 10.568], ["Si", 6.266, 10.546, 10.578], ["Ni", 2.936, 6.736, 10.612], ["Si", 5.069, 7.513, 10.724], ["Si", 3.78, 4.598, 10.734], ["Si", 4.944, 14.897, 10.935], ["Si", 3.394, 11.766, 11.173], ["Si", 2.108, 8.841, 11.26], ["Si", 7.852, 2.739, 11.336], ["Si", 0.886, 5.8, 11.371], ["Si", 2.402, 14.162, 11.667], ["Si", 5.343, 1.941, 11.896], ["Si", 1.051, 11.084, 12.04], ["Si", -0.226, 8.101, 12.052], ["Si", 6.726, 4.981, 12.057], ["Si", 1.132, 0.14, 12.423], ["Si", 6.442, 12.333, 12.486], ["Si", 2.555, 3.19, 12.601], ["Ni", 0.306, 13.269, 12.605], ["Ni", 3.262, 0.984, 12.606], ["Si", 5.15, 9.278, 12.621], ["Ni", 4.392, 13.308, 12.637], ["Si", 3.882, 6.282, 12.716], ["Ni", 7.319, 0.974, 12.718], ["Ni", 7.255, 10.181, 12.765], ["Ni", 4.662, 4.101, 12.815], ["Ni", 3.094, 10.182, 12.846], ["Ni", 6.002, 7.153, 12.865], ["Ni", 0.503, 4.136, 12.89], ["Ni", 1.808, 7.226, 12.904], ["Ni", 2.409, 14.162, 14.037], ["Ni", 6.591, 14.124, 14.038], ["Ni", 1.202, 1.9, 14.079], ["Ni", 5.286, 1.926, 14.151], ["Ni", 5.26, 11.064, 14.171], ["Ni", 2.596, 5.025, 14.23], ["Si", 4.527, 15.042, 14.257], ["Ni", 1.08, 11.088, 14.274], ["Ni", 3.951, 8.063, 14.277], ["Si", 3.203, 12.013, 14.292], ["Ni", 6.671, 5.018, 14.295], ["Si", 7.404, 2.814, 14.312], ["Ni", -0.237, 8.084, 14.323], ["Si", 0.528, 5.921, 14.451], ["Si", 1.895, 8.954, 14.514], ["Si", 0.352, 13.246, 14.872], ["Si", 3.215, 0.999, 14.879], ["Si", -0.985, 10.197, 15.043], ["Si", 4.608, 4.1, 15.06], ["Si", 5.974, 7.165, 15.118]], "upper_crystal": {"fills_the_heights_above_A": 15.356, "vectors_A": [[-1.3541, -3.0589, 0.0], [6.9116, -3.0589, 0.0], [-3.16, 1.3985, 3.7652]], "atoms_A": [["Ni", -1.406, 17.709, 16.498], ["Ni", 1.325, 14.671, 16.556], ["Ni", 2.446, 14.175, 14.213], ["Ni", -0.284, 17.212, 14.155], ["Si", 1.407, 16.464, 18.134], ["Si", -0.696, 15.566, 15.715], ["Si", -0.366, 15.42, 12.578], ["Si", 1.736, 16.318, 14.996]]}}, "notes_on_the_results": {"doubts": ["Atoms in the middle between the two boundaries lie up to 0.2 Å from the crystal's sites, so the junction is strained where it meets the perfect crystals, and a longer cell may give other values.", "In r²SCAN, PBEsol and LAK: a crystal's potential in the slab strays from its bulk's by over 0.15 eV somewhere, so the slab may be too short."]}, "run_times": ["relaxations of the guest in the boundary's holes, on the learned potential PET-MAD (322 atoms): 2,312 s on 32 vCPUs (AMD EPYC).", "r²SCAN relaxation of the boundary with its guest, in our DFT code (322 atoms): 680 s on 16 vCPUs (AMD EPYC 9755).", "r²SCAN single points of the grains' perfect crystals, in our DFT code (8 atoms): 9 s on one H200.", "r²SCAN relaxation of the clean boundary, in our DFT code (320 atoms): 12 s on one H200.", "relaxations of the guest in the perfect crystal's holes, on the learned potential PET-MAD (145 atoms): 214 s on 32 vCPUs (AMD EPYC).", "r²SCAN relaxation of the guest in the perfect crystal, in our DFT code, 3 runs (145 atoms): 10 to 13 s each on one H200.", "r²SCAN relaxation of the guest in the perfect crystal, in our DFT code (145 atoms): 12 s on one H100.", "r²SCAN single point of the perfect supercell, in our DFT code, 2 runs (144 atoms): 12 to 39 s each on one H200.", "r²SCAN single point of the guest in the perfect crystal, in our DFT code (145 atoms): 78 s on one H200.", "r²SCAN single point of the guest in the perfect crystal, in our DFT code, 3 runs (145 atoms): 72 to 86 s each on one H100.", "PBEsol relaxation of the bulk, in our DFT code (8 atoms): 23 s on 16 vCPUs (AMD EPYC).", "PBEsol single point of the guest in the perfect crystal, in our DFT code (145 atoms): 44 s on one H100.", "PBEsol single point of the perfect supercell, in our DFT code (144 atoms): 33 s on one H200.", "RPBE relaxation of the bulk, in our DFT code (8 atoms): 23 s on 16 vCPUs (AMD EPYC).", "RPBE single point of the guest in the perfect crystal, in our DFT code (145 atoms): 45 s on one H100.", "RPBE single point of the perfect supercell, in our DFT code (144 atoms): 41 s on one H200.", "r²SCAN single point of the bicrystal with its guests, in our DFT code (322 atoms): 1,628 s on 32 vCPUs (AMD EPYC).", "r²SCAN single points of the grains' perfect crystals, in our DFT code (8 atoms): 22 s on one H100.", "PBEsol single point of the bicrystal with its guests, in our DFT code (322 atoms): 480 s on 32 vCPUs (AMD EPYC).", "PBEsol single points of the grains' perfect crystals, in our DFT code (8 atoms): 15 s on one H100.", "RPBE single point of the bicrystal with its guests, in our DFT code (322 atoms): 650 s on 32 vCPUs (AMD EPYC).", "RPBE single points of the grains' perfect crystals, in our DFT code (8 atoms): 19 s on one H100.", "r²SCAN single point of the bicrystal, in our DFT code (320 atoms): 73 s on one H100.", "PBEsol single point of the bicrystal, in our DFT code (320 atoms): 36 s on one H100.", "RPBE single point of the bicrystal, in our DFT code (320 atoms): 36 s on one H100.", "r²SCAN transmission in our DFT code, 2 runs (481 to 482 atoms): 270 to 273 s each on one H100.", "PBEsol transmission in our DFT code, 2 runs (481 to 482 atoms): 245 to 293 s each on one H100.", "LAK transmission in our DFT code, 2 runs (481 to 482 atoms): 504 to 511 s each on one H100.", "r²SCAN relaxation of the boundary with its guests taken out again, in our DFT code (320 atoms): 558 s on 16 vCPUs (Intel Xeon 6975P-C)."]}